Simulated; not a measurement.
{"formula": "EuAuIn2", "space_group": "Cmcm", "property": "surface energy and work function", "of": {"face": "(0 0 1)", "termination": "In, with EuAu at 1.50 Å beneath it as cut"}, "method": {"name": "r²SCAN on a slab", "program": "dft", "known_error": "In our r²SCAN tests on four faces of Fe and Ni, work functions were 0.25 to 1.0 eV too low, and Fe's mean surface energy matched measurement; other magnets' are untested."}, "notes": ["The slab was started in the crystal's magnetic order, and no other was tried at the face.", "The surface stress is rough: in our test on one face of a metal, it went from 0.8 to 1.9 N/m with the mesh and the thickness.", "The moments are sizes, for each element's outermost atoms, however deep those lie. Each is within a sphere whose radius is about 0.4 of its atom's shortest bond, so a change in that bond at the face changes the value by that alone.", "The cut breaks 15.4 Eu–In (3.33 Å), 7.7 Au–In (2.85 Å) and 3.8 In–In (3.10 Å) bonds per nm², for the two new faces together.", "The slab is bare and stoichiometric. A learned potential (PET-OMat) chose its cut and starting positions, from which r²SCAN relaxed it. A reconstruction may have been missed, and no other thickness was tried.", "The values leave out spin–orbit coupling.", "The remaining notes are on the crystal's structure and ground state.", "r²SCAN puts Eu's filled 4f levels too high, which narrows the gap of a compound of divalent Eu or closes it, and its volume can be 5% too small.", "r²SCAN can choose the wrong magnetic order in a metal."], "caution": "The crystal's structure or ground state is in some doubt; see the notes after the results.", "structure": {"cell": {"a": 4.683, "b": 11.093, "c": 7.542}, "sites": [["Eu", "4c", 0, 0.077, 0.25], ["Au", "4c", 0, 0.7903, 0.25], ["In", "8f", 0, 0.3647, 0.0516]], "relaxed_in": "r²SCAN", "starting_structure": "a measured one from the Crystallography Open Database", "slab": {"atoms": 16, "thickness_A": 15.1, "surface_cell": {"a": 4.68, "b": 6.02, "gamma": 67.1}}}, "values": {"surface_energy_J_per_m2": 0.93, "work_function_eV": 3.93, "tensile_surface_stress_averaged_over_directions_N_per_m": 1.1, "outer_atoms_move_out_from_slab_middle_A": {"In": -0.06}, "moment_within_spheres_of_topmost_atoms_μB": {"Eu": 6.91}, "their_moment_within_spheres_in_the_crystal_μB": {"Eu": 6.85}}, "ground_state": {"method": "r²SCAN", "program": "dft", "energy_above_hull_meV_per_atom": 0, "magnetic_order": "ferromagnetic", "kind_of_order_is_decided_in_this_method": false}, "notes_on_the_results": {"notes": ["Another cut of this face gives 0.92 J/m², as the mean of its two sides.", "Another cut of this face gives 0.91 J/m², as the mean of its two sides.", "The remaining notes are on the crystal's structure and ground state.", "The magnetic order is undecided, since the lowest states are too close to rank with confidence.", "Spin–orbit coupling takes the ground state's density of states at the Fermi level from 0.47 to 0.79 per eV per atom. So large a change may come from a sharp peak, and is then unreliable."]}, "run_times": {"this_property": ["The learned potential PET-OMat, first guess at the structure, which DFT may not use (8 atoms): 12 s on 4 vCPUs (AMD EPYC).", "The learned potential PET-OMat, screening and relaxations of candidate slabs, 3 runs (at most 96 atoms): from 33 s (1 face) to 2.3 min (13 faces) on 16 vCPUs (AMD EPYC), summing to 3.5 min.", "r²SCAN relaxation in a fixed cell, 5 runs (spin-polarised, cell with vacuum): from 42 s (16 atoms, 40 k-points, 4 steps) to 4.7 min (32 atoms, 30 k-points, 6 steps) on 16 vCPUs (AMD EPYC), summing to 10 min.", "r²SCAN single point, 7 runs (spin-polarised): from 40 s (8 atoms, 1,296 k-points) to 6.8 min (32 atoms, 63 k-points, cell with vacuum) on 16 vCPUs (AMD EPYC), summing to 15 min.", "r²SCAN single point (8 atoms, 1,152 k-points, spin-polarised): 4 s on one H100 GPU.", "r²SCAN single point (8 atoms, 1,080 k-points, spin-polarised): 5.3 min on 4 vCPUs (Intel Xeon Platinum 8488C).", "Together these used 8.1 vCPU-hours and 4 s of an H100.", "These runs were for 5 cuts of its faces together."]}}